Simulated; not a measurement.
{"formula": "MoCrP2", "space_group": "P6_3/mmc", "property": "plasma frequency and Fermi velocity", "method": {"name": "r²SCAN", "program": "The DFT code and BoltzTraP2 26.3.1", "known_error": "In our tests on 28 metals, its plasma frequencies missed the measured ones by 13% in the median and were mostly too high, most of all in the magnets Fe and FeSn, at 1.7 and 2.6 times the measured."}, "notes": ["BoltzTraP2 interpolated the bands from 1440 irreducible k-points. The sums over the Fermi surface are at 300 K, without spin–orbit coupling, averaged over magnetic domains. The plasma frequency is Drude's, unscreened. All electrons are taken to have one mean free path λ, which isn't calculated. Correlations that make electrons heavier are left out.", "These are the figures of the magnetic order that is given, and can change much with that order.", "The remaining notes are on the crystal's structure and ground state.", "r²SCAN puts the magnetic metals Cr, Fe and Co too low in energy beside many of their compounds, so one that has been made can seem unstable, most of all where that element is among its competing phases.", "A non-collinear magnetic order, of which none was calculated, may be lower.", "r²SCAN can give a metal moments that are too large, or that the real one lacks, and can choose the wrong order."], "caution": "The crystal's structure or ground state is in some doubt; see the notes after the results.", "values": {"plasma_frequency_eV": 1.58, "rms_fermi_velocity_1e5_m_per_s": 2.12, "resistivity_times_mean_free_path_1e-16_ohm_m2": 45.5, "lowest_plasma_frequency_eV": 1.53, "highest_plasma_frequency_eV": 1.61, "resistivity_times_mean_free_path_along_best_axis_1e-16_ohm_m2": 45.4, "resistivity_times_mean_free_path_along_worst_axis_1e-16_ohm_m2": 45.6}, "structure": {"cell": {"a": 3.306, "c": 12.125}, "sites": [["Mo", "2b", 0, 0, 0.25], ["Cr", "2a", 0, 0, 0], ["P", "4f", "1/3", "2/3", 0.1224]], "relaxed_in": "r²SCAN", "starting_structure": "a calculated one, made by putting other elements into a structure from the Materials Project or the Crystallography Open Database and relaxing it with the learned potential PET-OMat"}, "ground_state": {"method": "r²SCAN", "program": "dft", "energy_above_hull_meV_per_atom": 14, "magnetic_order": "antiferromagnetic"}, "notes_on_the_results": {"notes": ["The plasma frequency is 1.61 eV in the ab plane and 1.53 along c, with a root mean square of 1.58. On their own k-mesh, these sums have 0.31 states per eV and atom at the Fermi level.", "The resistivity times λ is 45.6 × 10⁻¹⁶ Ω m² in the ab plane and 45.4 along c, with a harmonic mean of 45.5.", "The remaining notes are on the crystal's structure and ground state.", "In its magnetic order, a distortion strains the crystal by up to 0.4% and shifts atoms by up to 0.06 Å, which is averaged out in the structure that is given."]}, "run_times": {"this_property": ["r²SCAN single point with band energies, 13 runs (32 atoms, 210 k-points, spin-polarised): from 52 s (bands at 42 k-points) to 3.6 min (bands at 320 k-points) on 16 vCPUs (AMD EPYC), summing to 28 min.", "BoltzTraP2, band interpolation and Boltzmann transport, 5 runs (32 atoms): from 4 s (16 bands, 42 irreducible k-points) to 14 s (20 bands, 1,440 irreducible k-points) on 4 vCPUs (Intel Xeon), summing to 32 s.", "Together these used 7.4 vCPU-hours."]}}